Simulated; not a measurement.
{"formula": "Y2Co5Ni5", "space_group": "Pmmm", "property": "magnetic ground state among collinear orders", "method": {"name": "r²SCAN", "program": "dft", "known_error": "On metals of V to Ni other than oxides and halides in our tests, it told rightly whether a magnet has a net moment or is an antiferromagnet in 82 of 96, made strong magnets' net moments 14% too large on average, and gave moments to 13 of 22 that have no magnetic order. Its competing phases and elements may have used any of our builds. Put on one zero, their energies agreed within 0.13 meV per atom in nine of ten, but about one magnetic run in fifty ended in another state."}, "notes": ["The moments are spins alone, and a site's is that within a sphere whose radius is about 0.4 of its atom's shortest bond.", "A label such as Y1 counts that element's sites, in the structure's order.", "Moments that are too large can reverse the polarisation's sign, as they do in iron.", "r²SCAN puts the magnetic metals Cr, Fe and Co too low in energy beside many of their compounds, so one that has been made can seem unstable, most of all where that element is among its competing phases.", "In our tests r²SCAN made most magnetic metals' net moments too large, a few by over half. A weak moment can be several times too large, and even a large one may not be real."], "caution": "Some of these results are doubtful; see the notes after them.", "structure": {"cell": {"a": 3.905, "b": 4.996, "c": 8.362}, "sites": [["Y", "1a", 0, 0, 0], ["Y", "1g", 0, 0.5, 0.5], ["Co", "1d", 0.5, 0, 0.5], ["Co", "2q", 0, 0, 0.346], ["Co", "2r", 0, 0.5, 0.1617], ["Ni", "1f", 0.5, 0.5, 0], ["Ni", "4v", 0.5, 0.2512, 0.2492]], "relaxed_in": "r²SCAN", "starting_structure": "a calculated one from the Materials Project"}, "values": {"magnetic_order": "ferromagnetic", "kind_of_order_is_decided_in_this_method": true, "net_moment_μB_per_formula_unit": 10.08, "magnetisation_T": 0.72, "site_moments_μB": {"Y1": -0.15, "Y2": -0.18, "Co1": 1.86, "Co2": 1.76, "Co3": 1.76, "Ni1": 0.66, "Ni2": 0.57}, "spin_polarisation_at_fermi_level_percent": -63, "list_of_orders": [{"order": "parallel spins", "energy_meV_per_magnetic_atom": 0}, {"order": "spins opposed in none of the Co1–Co2 pairs at 2.34 Å, half of the Co2–Co3 pairs at 2.93 Å and all of the Co3–Co3 pairs at 5.66 Å", "energy_meV_per_magnetic_atom": 34}, {"order": "spins opposed in none of the Co1–Co2 pairs at 2.34 Å, half of the Co2–Co3 pairs at 2.93 Å and none of the Co3–Co3 pairs at 5.66 Å", "energy_meV_per_magnetic_atom": 36}]}, "ground_state": {"method": "r²SCAN", "program": "dft", "energy_above_hull_meV_per_atom": 73}, "notes_on_the_results": {"notes": ["By their coarse meshes of k-points, the list's energies can be several meV off.", "The polarisation is averaged over about 0.1 eV, and is negative since it favours the minority spin.", "This is the lowest state found from 36 collinear starts. The list's distances and energies, per Co or Ni atom, are from rougher runs with fewer k-points, on the structure relaxed from parallel spins. With the two compared states relaxed and with the full k-points, the best other state lies 25 meV per Co or Ni atom higher. The list leaves out further states, from +61 up.", "The best other state, which lay at +34 meV per Co or Ni atom in the rougher runs, has relaxed into a structure that differs from the ground state's by a strain of up to 0.8% and shifts of up to 0.10 Å. A start with parallel spins that is relaxed from there reaches no clearly lower form."]}}